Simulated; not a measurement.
{"film": "amorphous In–Ga–Zn oxide (In:Ga:Zn = 3:1:1)", "defect": "one N in place of an O", "series": "N atoms in place of O in amorphous In–Ga–Zn oxide (In:Ga:Zn = 3:1:1), from site to site", "method": "Plane-wave PAW DFT in our DFT code, at the one k-point (¼, ¼, ¼) and at the film's own fixed lattice. r²SCAN found the structures, with the middle of a smooth cutoff at 330 eV in the searches and then at 540 eV. HSE06, DD-PBE0 and HISS are single points at those structures, at 510 eV. DD-PBE0 has 1/ε∞ = 0.26 of exact exchange, by the film's calculated ε∞, and HISS is a double range-separated hybrid. An even number of electrons was relaxed without spin, and then tested for a lower magnetic state in r²SCAN, but not in the hybrids. \"HSE06, relaxed\" is no single point, but has each structure converged again in HSE06. At each charge DFT relaxed starting structures about the site. Where a first round of those gave a form of the wanted sort, with an even number of electrons, a learned potential proposed more. The lowest form of that sort was taken, which needn't be the lowest in the cell. Where hops were searched, it then settled, step by step, into any lower minimum that it reaches with its charge kept, either over less than 0.2 eV or, if that minimum is no hop away, by a way no higher than its lowest hop. The film wasn't annealed about it. At −1 it's the ion N³⁻ at the chosen O's site, or within 2.5 Å of it. At 0 that N has one hole, and at +1 it's bonded to a neighbouring O, wherever the two then lie. A lone N with two holes, or one that is bonded to several O, wasn't searched. A single hole counts as trapped if two atoms have at least 0.45 of its spin in r²SCAN, by Hirshfeld's moments. r²SCAN tends to spread a hole, and to distort the film too little about it. It may find none where a hybrid would, and the hybrids' single points may bind one too weakly. That, or a missed form, would make the correlation energy U too low. A formation energy has the Fermi level at the same method's conduction edge, counts N from ½N₂ and O from ½O₂ at rest, and has Kumagai and Oba's correction for a charge's images. A level (q/q′) is the Fermi level at which those charges' lowest forms tie. Unless they say otherwise, levels are counted from the same method's conduction edge in the perfect cell, with its atoms at rest, so a positive one is in the band. The valence edge is that cell's highest filled level, and a level under it means that the holes would rather be in the band. Two charges' forms may lie at different places, and what is calculated from both then includes the energy of that move. The edges are from a 2×2×2 mesh through Γ. Electrons that spread over more than a quarter of the atoms are the band's, and give no value. Atoms' charges and spins, lengths and harmonic wavenumbers are r²SCAN's, the last with all but the defect's own atoms held. A free energy adds the ideal gases, those atoms' modes and an O₂'s spin states, less the chosen O's three modes for each O of the film that those atoms include or replace, and no other change in the film's vibrations or edges. To see whether the glass itself had relaxed, each of r²SCAN's forms was undone and relaxed, which can miss a gain. A form one hop away wasn't, and may include one. It's the end of a hop that was recorded, and others may end lower. In, Ga and Zn count as bonded to O, F or N within 2.65, 2.35 and 2.5 Å, and to Cl within 0.35 more. Two anions are bonded within 2.1 Å, or 2.3 with Cl. A metal's count of O leaves out an added O₂. Its bond to O is broken or made if it passes that length by 0.15 Å on both sides. Coordinates are in Å from the middle of the defect's anions, or from the O that has most of a lone hole, as are a form's distances to the chosen site and to other forms. The film's change leaves out any atom that is added or taken out, with its bonds.", "film's_making": "The film is modelled by 8 cubic, periodic and stoichiometric cells of 168 atoms, with no surface and no hydrogen of their own. A learned potential cooled each from a melt, at 10 K/ps from 1,900 to 700 K, at no pressure. r²SCAN relaxed the cells to zero pressure, though a cube keeps a shear stress of about 1 GPa, and aged them: it put a vacancy (neutral, and +2) or a proton at each O, or a hydride beside each metal atom, relaxed, undid that and relaxed again, and kept any form that was over 0.04 eV lower with no O–O or metal–metal bond. A wider search can still find lower ones. A sputtered or ALD film isn't made so, and its structure may differ.", "known_errors": "At 30 sites of ten such defects in three compositions, r²SCAN's search was repeated with up to twice the starts and other random shakes. Of their 55 forms, 51 kept their energy within 0.05 eV. The other four differed by 0.3 to 0.5 eV (20 to 35% of r²SCAN's mean gap), two each way, so a search can miss a lower form. In cells four times as large, relaxed again in r²SCAN at the lower cutoff and with no new search, 55 formation energies moved by 0.13 eV, and 39 levels by 0.12 (root mean squares; both about 9% of that gap). Those of charged added O, of two holes and of two trapped electrons moved by up to 0.5. At the same structures, 16 r²SCAN levels differed in VASP by 0.04 eV, and 47 formation energies by 0.08 (root mean squares; 3 and 6% of that gap). From each method's conduction edge, 27 two-electron levels of added O, and of N, F or Cl in an O's place, lay on average 0.60 eV higher in r²SCAN than in the RPA with G₀W₀'s edge, and 0.42 higher in HSE06 (20 and 14% of G₀W₀'s gap). DD-PBE0's and HISS's differed from the RPA's by 2 and 4% of it (root mean squares).", "lab_check": "No energy or level of this defect in an amorphous film was compared with a measurement, so those and their trends with composition are unchecked. In crystals, the enthalpies of making Zn₃N₂, GaN and InN from their metals' oxides and N₂, with O₂ given off, were compared with measured ones, at 298 K and with r²SCAN's harmonic modes. HSE06's were 8% too low (0.39 eV for each N; a root mean square), which misses our bar of 0.2 eV, DD-PBE0's 8%, r²SCAN's 6% and HISS's 3%. HSE06's changes between metals were off by 22% of the measured changes, within our bar of 50%. In crystalline ZnO, the (0/−1) level's depth under the conduction edge was compared with a measured optical threshold. HSE06's was 45% too shallow (0.95 eV), which misses our bar of 0.3 eV, r²SCAN's 72%, DD-PBE0's 30% and HISS's 27%, though a threshold can overstate a level's depth. There HSE06 puts most of the neutral form's hole on N, as is observed. The level's change between oxides is unchecked. HSE06's gap of amorphous InGaZnO₄ is 21% under measured ones, and DD-PBE0's and HISS's are 8 to 9% over.", "cell": {"atoms": "In42 Ga14 Zn14 O98", "side_Å": 13.0, "film's_density_g/cm³": 6.27}, "site": "cell 3, site 136 (In3Ga), an O that was chosen at random, apart from its cell's others", "that_O_in_the_perfect_film": {"its_metals_(and_how_many_O_each_has)": "Ga at 1.87 Å (5 O), In at 2.18 Å (5 O), In at 2.25 Å (6 O), In at 2.30 Å (5 O)", "Bader_charge_e": -1.31, "electron's_potential_energy_over_the_mean_at_O_eV": -0.34, "atoms_within_3.5_Å_of_it_xyz": "O 0.00 0.00 0.00; Ga 0.81 -0.43 1.64; In 1.86 0.38 -1.08; In -0.59 -1.81 -1.21; In -0.65 2.20 0.23; O 2.65 -0.20 0.74; O -1.01 -0.63 2.55; O 1.48 2.43 -0.12; O 1.57 -1.64 -1.74; O -1.66 -0.28 -2.42; O -2.59 1.30 0.70; O 1.15 1.18 2.57; O -2.48 -1.94 -0.08; O -1.40 2.35 -1.72; In -2.86 -0.64 1.51; O 1.28 1.43 -2.71; O 1.19 -2.09 2.36"}, "cell's_gap_eV": {"r²SCAN": 1.14, "HSE06": 2.22, "DD-PBE0": 3.01, "HISS": 3.12, "HSE06, relaxed": 2.33}, "calculated_static_permittivity_in_the_correction": 13.9, "charges": [{"charge": "+1", "starting_structures": "33, of which 1 shared their charge with a band, or had no bond to hold it", "it_is": "N bonded to an O", "bonds": ["O–N at 1.482 Å"], "its_anions": [{"atom": "O", "its_metals_(and_how_many_O_each_has)": "In at 2.11 Å (5 O), In at 2.36 Å (6 O)", "Bader_charge_e": -0.87}, {"atom": "N", "its_metals_(and_how_many_O_each_has)": "Ga at 1.89 Å (3 O), In at 2.14 Å (4 O), In at 2.16 Å (5 O)", "Bader_charge_e": -0.92}], "from_the_chosen_site_Å": 0.69, "film's_change": {"furthest_move": "O by 2.33 Å", "move_over_0.5_Å": "4 O, 1 In and 2 Zn", "bonds_broken": "4 In–O and 3 Zn–O", "bonds_made": "5 In–O and 2 Zn–O"}, "atoms_within_3.5_Å_xyz": "O -0.55 0.49 0.07; N 0.55 -0.49 -0.07; Ga 1.22 -0.82 1.66; In 0.34 2.08 1.14; In 0.02 -2.20 -1.29; In 2.35 0.04 -1.09; O -2.01 -1.85 -0.44; In -2.35 0.28 -1.43; O -0.84 -0.55 -2.62; O -0.51 -1.03 2.60; In -2.29 -1.02 1.49; O 2.09 2.14 -0.11; O 1.69 0.87 2.37; O -3.13 0.67 0.62; O 2.20 -1.99 -1.79; O 3.39 -0.38 0.66", "its_own_atoms'_wavenumbers_cm⁻¹": [881, 701, 570, 500, 364, 244], "highest_filled_Kohn–Sham_level,_where_it's_over_the_valence_edge_and_lies_at_the_defect,_from_the_conduction_edge_eV": {"HSE06": -2.02, "DD-PBE0": -2.81, "HISS": -2.92, "HSE06, relaxed": -2.01}, "formation_energy_eV": {"r²SCAN": 5.88, "HSE06": 5.91, "DD-PBE0": 6.27, "HISS": 6.54, "HSE06, relaxed": 5.95}, "of_which_the_images'_correction_in_r²SCAN_eV": 0.08, "to_add_for_a_free_energy_eV": {"against": "1 bar of N₂ and 0.2 bar of O₂"}}, {"charge": "0", "starting_structures": "8, of which 1 shared their charge with a band, or had no bond to hold it", "its_anions": [{"atom": "N", "its_metals_(and_how_many_O_each_has)": "Ga at 1.90 Å (4 O), In at 2.26 Å (5 O), In at 2.27 Å (4 O), In at 2.33 Å (4 O)", "Bader_charge_e": -1.21, "spin": 0.69}], "atoms_with_at_least_0.1_of_the_hole's_spin": [{"atom": "N", "its_metals_(and_how_many_O_each_has)": "Ga at 1.90 Å (4 O), In at 2.26 Å (5 O), In at 2.27 Å (4 O), In at 2.33 Å (4 O)", "Bader_charge_e": -1.21, "spin": 0.69, "is_the_defect's_own_atom": true}], "from_the_chosen_site_Å": 0.05, "film's_change": {"furthest_move": "Zn by 0.53 Å", "move_over_0.5_Å": "1 Zn", "bonds_broken": "1 Zn–O", "bonds_made": "1 Zn–O"}, "atoms_within_3.5_Å_xyz": "N 0.00 0.00 0.00; Ga 0.84 -0.47 1.64; In -0.54 -1.83 -1.22; In -0.58 2.19 0.19; In 1.99 0.33 -1.16; O 2.69 -0.23 0.71; O -0.98 -0.66 2.58; O 1.58 2.36 -0.19; O 1.67 -1.69 -1.75; O -2.56 1.28 0.72; O -1.71 -0.34 -2.41; O 1.24 1.12 2.57; O -2.43 -1.97 -0.06; O -1.39 2.33 -1.74; In -2.84 -0.66 1.52; O 1.29 1.30 -2.77; O 1.23 -2.13 2.38", "formation_energy_eV": {"r²SCAN": 4.93, "HSE06": 5.01, "DD-PBE0": 5.02, "HISS": 5.11, "HSE06, relaxed": 5.01}}, {"charge": "−1", "starting_structures": "25", "it_is": "a nitride ion", "its_anions": [{"atom": "N", "its_metals_(and_how_many_O_each_has)": "Ga at 1.86 Å (4 O), In at 2.14 Å (4 O), In at 2.18 Å (5 O), In at 2.21 Å (4 O)", "Bader_charge_e": -1.58}], "from_the_chosen_site_Å": 0.06, "film's_change": {"furthest_move": "Zn by 0.47 Å", "bonds_broken": "1 Zn–O", "bonds_made": "1 Zn–O"}, "atoms_within_3.5_Å_xyz": "N 0.00 0.00 0.00; Ga 0.79 -0.42 1.63; In 1.83 0.33 -1.06; In -0.54 -1.77 -1.15; In -0.57 2.12 0.21; O -1.00 -0.64 2.64; O 2.81 -0.08 0.74; O 1.57 2.48 -0.14; O 1.68 -1.70 -1.75; O -1.66 -0.29 -2.45; O -2.63 1.31 0.72; O 1.24 1.15 2.60; O -2.45 -1.99 -0.05; In -2.78 -0.63 1.50; O -1.35 2.36 -1.73; O 1.37 1.39 -2.73; O 1.24 -2.07 2.37", "its_own_atoms'_wavenumbers_cm⁻¹": [661, 546, 531], "highest_filled_Kohn–Sham_level,_where_it's_over_the_valence_edge_and_lies_at_the_defect,_from_the_conduction_edge_eV": {"r²SCAN": -0.83, "HSE06": -1.71, "DD-PBE0": -2.49, "HISS": -2.52, "HSE06, relaxed": -1.78}, "formation_energy_eV": {"r²SCAN": 4.23, "HSE06": 3.98, "DD-PBE0": 3.66, "HISS": 3.75, "HSE06, relaxed": 3.92}, "of_which_the_images'_correction_in_r²SCAN_eV": 0.12, "to_add_for_a_free_energy_eV": {"against": "1 bar of N₂ and 0.2 bar of O₂"}}], "between_the_charges'_forms_in_r²SCAN_Å": {"+1 and 0": 0.6, "+1 and −1": 0.6, "0 and −1": 0.0}, "levels_from_the_conduction_edge_eV": {"(+1/−1)": {"r²SCAN": -0.83, "HSE06": -0.96, "DD-PBE0": -1.31, "HISS": -1.4, "HSE06, relaxed": -1.02}, "(+1/0)": {"r²SCAN": -0.95, "HSE06": -0.9, "DD-PBE0": -1.25, "HISS": -1.43, "HSE06, relaxed": -0.95}, "(0/−1)": {"r²SCAN": -0.7, "HSE06": -1.02, "DD-PBE0": -1.36, "HISS": -1.36, "HSE06, relaxed": -1.09}}, "those_levels_over_the_valence_edge_eV": {"(+1/−1)": {"r²SCAN": 0.31, "HSE06": 1.26, "DD-PBE0": 1.7, "HISS": 1.72, "HSE06, relaxed": 1.31}, "(+1/0)": {"r²SCAN": 0.19, "HSE06": 1.32, "DD-PBE0": 1.75, "HISS": 1.69, "HSE06, relaxed": 1.38}, "(0/−1)": {"r²SCAN": 0.44, "HSE06": 1.2, "DD-PBE0": 1.65, "HISS": 1.76, "HSE06, relaxed": 1.24}}, "correlation_energy_U,_the_second_electron's_level_less_the_first's_eV": {"r²SCAN": 0.25, "HSE06": -0.12, "DD-PBE0": -0.11, "HISS": 0.08, "HSE06, relaxed": -0.14}, "stablest_of_these_charges_at_the_conduction_edge,_before_any_hop": {"r²SCAN": "−1", "HSE06": "−1", "DD-PBE0": "−1", "HISS": "−1", "HSE06, relaxed": "−1"}, "those_methods_agree_on_it": true, "formation_energy_of_this_site's_bare_vacancy,_before_any_settling_elsewhere,_by_charge_eV": {"+2": {"r²SCAN": 3.74, "HSE06": 3.88, "DD-PBE0": 4.6, "HISS": 5.05, "HSE06, relaxed": 3.97}, "0": {"r²SCAN": 4.05, "HSE06": 3.71, "DD-PBE0": 3.73, "HISS": 4.01, "HSE06, relaxed": 3.7}}, "energy_of_filling_it_from_½N₂,_with_electrons_at_the_conduction_edge_eV": {"from charge 0 to −1": {"r²SCAN": 0.18, "HSE06": 0.28, "DD-PBE0": -0.07, "HISS": -0.26, "HSE06, relaxed": 0.22}, "from charge +2 to −1": {"r²SCAN": 0.49, "HSE06": 0.11, "DD-PBE0": -0.94, "HISS": -1.3, "HSE06, relaxed": -0.05}}, "repeats": [{"method": "Exact exchange with RPA correlation in our DFT code, on r²SCAN's orbitals, with a screening cutoff of 200 eV and at the same k-point and structures. The program warns of so coarse a mesh, but in one InGaZnO₄ cell a 2×2×2 one moved a level and two barriers of vacancies or H by under 0.01 eV (about 1% of a barrier). The gap and the edge are G₀W₀'s, on r²SCAN, with a 2×2×2 mesh and a screening cutoff of 100 eV, and the images' correction is r²SCAN's.", "cell's_gap_eV": 2.59, "level_(+1/−1)_from_the_conduction_edge_eV": -1.37}], "note_on_the_runs": "A run of rough relaxations has up to four, with the time of all and the steps of the longest.", "run_times": ["rough r²SCAN relaxations of a search, in our DFT code, 33 runs (168 atoms): 96 to 1,619 s each on 4 vCPUs (AMD EPYC, Intel Xeon).", "relaxations with a learned potential, and not DFT, 2 runs (168 atoms): 6 s each on one shared H100.", "r²SCAN relaxation and single point, in our DFT code, 7 runs (168 atoms): 155 to 471 s each on 8 vCPUs (AMD EPYC, Intel Xeon).", "single points in HSE06, DD-PBE0, HISS, with the search for lower states, in our DFT code, 3 runs (168 atoms): 43 to 143 s each on one H100.", "HSE06 relaxation and single point, in our DFT code, 3 runs (168 atoms): 26 to 54 s each on one H100.", "r²SCAN force constants by finite differences, in our DFT code, 3 runs (168 atoms): 226 to 777 s each on 8 vCPUs (AMD EPYC, Intel Xeon).", "the molecule N₂ in each method, with its modes, in our DFT code (2 atoms): 130 s on 8 vCPUs (AMD EPYC).", "the molecule O₂ in each method, in our DFT code (2 atoms): 46 s on one H200.", "single point with r²SCAN, then GW, in our DFT code (168 atoms): 43 s on one H100.", "single point with r²SCAN, then the RPA, in our DFT code, 2 runs (168 atoms): 97 to 111 s each on one H100.", "rough r²SCAN relaxations of a search, in our DFT code (168 atoms): 112 s on 8 vCPUs (Intel Xeon).", "single points in HSE06, DD-PBE0, HISS, with the search for lower states, in our DFT code (168 atoms): 48 s on one H200.", "HSE06 relaxation and single point, in our DFT code (168 atoms): 31 s on one H200.", "single points in r²SCAN, HSE06, DD-PBE0, HISS, with the search for lower states, in our DFT code (168 atoms): 135 s on one H200.", "single points in HSE06, with the search for lower states, in our DFT code (168 atoms): 39 s on one H200."]}